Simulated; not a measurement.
{"series": "Guests in place of Al at 0.0 and 5.7 Å in NiAl(100)", "what_changes": "the guest", "about": "These values are gathered from the members' own records, and the series may have further members that aren't given here. A pair of members is compared in the methods that have both. The methods disagree on it if two put it in opposite orders, each by more than any stated margin, and it's otherwise too close to tell if one is within that margin. Signs are counted likewise. A percentage is null where the mean size is within the margin. Agreement between methods doesn't show that they're right.", "quantities": [{"quantity": "the formation energy at the inner site, in eV", "methods_and_checks": ["Plane-wave PAW DFT in VASP 6.6.1, with its usual datasets at 450 eV. rev-vdW-DF2 made the structures, from the proposals of the learned potential PET-MAD. RPBE, BEEF-vdW and r²SCAN+rVV10 are single points on those, with all lengths scaled to each one's own lattice. The face is an ideal one, in a small cell with no other defect, and energies are electronic unless they say otherwise. The outer site is that element's outermost, and the inner one the deepest that was calculated on the same sublattice, each with its depth under the face's outermost atoms. B, C, N, O, P, S, the halogens, Ga, As, In and Sb are counted from their hydrides less H2, H from H2, Mn from its free atom, and the rest from their solids. Our check against measurements, mostly quoted ones, had only lone atoms in pure metals, with no halogen and only two on a lattice site. It added the interstitials' zero-point energies. For the deepest H's energy against the enthalpy of solution in the bulk, in 14 cases (H), rev-vdW-DF2 was off by a mean 0.11 eV (24% of their mean size), and by 21% in the changes between them, which met our mark. The first figure is 42% in RPBE, 52% in BEEF-vdW and 23% in r²SCAN+rVV10. For the face's state against the deepest, beside the enthalpy of segregation, in 15 cases (C, S, Si and H), rev-vdW-DF2 was off by a mean 0.29 eV (23% of their mean size), and by 56% in the changes between them, which missed our mark. The first figure is 25% in RPBE, 25% in BEEF-vdW and 30% in r²SCAN+rVV10. Those on a lattice site were off by 0.70 eV (50%) and 0.75 eV (79%), against measurements that we had marked beforehand as weak."], "members": [{"member": "H", "note": "At 0.0 Å the guest lies 1.2 Å off the site, at the side of the vacancy, whose own cost these energies include. At 5.7 Å the guest lies 1.1 Å off the site, at the side of the vacancy, whose own cost these energies include. The clean slab may be a magnet, as its test with spin gave no usable energy. The state at 0.0 Å isn't the lowest that was found. A structure with the guest over 2.4 Å from the site lies 0.44 eV lower, in rev-vdW-DF2 on the structures' mesh, and such structures weren't sought for themselves.", "rev-vdW-DF2": 2.6, "RPBE": 2.63, "BEEF-vdW": 2.79, "r²SCAN+rVV10": 2.84}, {"member": "B", "note": "The clean slab may be a magnet, as its test with spin gave no usable energy.", "rev-vdW-DF2": 1.06, "r²SCAN+rVV10": 1.28}, {"member": "C", "note": "At 0.0 Å the guest lies 2.4 Å off the site, beside or over the vacancy, rather than in it. At 5.7 Å the guest lies 0.9 Å off the site, beside or over the vacancy, rather than in it. The clean slab may be a magnet, as its test with spin gave no usable energy. The state at 2.9 Å isn't the lowest that was found. A structure with one of the film's atoms moved by over 1.5 Å lies 0.32 eV lower, in rev-vdW-DF2 on the structures' mesh, and such structures weren't sought for themselves. The state at 5.7 Å has one of the film's atoms 1.4 Å off its site, so its energy includes that rearrangement. The state at 5.7 Å isn't the lowest that was found. A structure with one of the film's atoms moved by over 1.5 Å lies 0.11 eV lower, in rev-vdW-DF2 on the structures' mesh, and such structures weren't sought for themselves.", "rev-vdW-DF2": 5.13, "RPBE": 5.5, "BEEF-vdW": 5.47, "r²SCAN+rVV10": 5.68}, {"member": "N", "note": "At 0.0 Å the guest lies 1.1 Å off the site, beside or over the vacancy, rather than in it. At 5.7 Å the guest lies 2.3 Å off the site, beside or over the vacancy, rather than in it. The clean slab may be a magnet, as its test with spin gave no usable energy. The state at 0.0 Å isn't the lowest that was found. A structure with the guest over 2.4 Å from the site lies 2.20 eV lower, in rev-vdW-DF2 on the structures' mesh, and such structures weren't sought for themselves. The state at 2.9 Å may be a magnet, as its test with spin gave no usable energy. The state at 2.9 Å has one of the film's atoms 1.4 Å off its site, so its energy includes that rearrangement. The state at 2.9 Å isn't the lowest that was found. A structure with one of the film's atoms moved by over 1.5 Å lies 0.85 eV lower, in rev-vdW-DF2 on the structures' mesh, and such structures weren't sought for themselves. The state at 5.7 Å may be a magnet, as its test with spin gave no usable energy.", "rev-vdW-DF2": 4.15, "RPBE": 4.54, "BEEF-vdW": 4.45, "r²SCAN+rVV10": 4.79}, {"member": "O", "note": "At 0.0 Å the guest lies 1.4 Å off the site, beside or over the vacancy, rather than in it. At 5.7 Å the guest lies 1.3 Å off the site, beside or over the vacancy, rather than in it. The clean slab may be a magnet, as its test with spin gave no usable energy. The state at 0.0 Å isn't the lowest that was found. A structure with the guest over 2.4 Å from the site lies 1.95 eV lower, in rev-vdW-DF2 on the structures' mesh, and such structures weren't sought for themselves. The state at 2.9 Å may be a magnet, as its test with spin gave no usable energy. The state at 2.9 Å isn't the lowest that was found. A structure with one of the film's atoms moved by over 1.5 Å lies 0.89 eV lower, in rev-vdW-DF2 on the structures' mesh, and such structures weren't sought for themselves.", "rev-vdW-DF2": 3.58, "RPBE": 3.99, "BEEF-vdW": 3.78, "r²SCAN+rVV10": 3.93}, {"member": "F", "note": "At 5.7 Å the guest lies 1.1 Å off the site, beside or over the vacancy, rather than in it. The clean slab may be a magnet, as its test with spin gave no usable energy. The state at 0.0 Å isn't the lowest that was found. A structure with the guest over 2.4 Å from the site lies 2.99 eV lower, in rev-vdW-DF2 on the structures' mesh, and such structures weren't sought for themselves.", "rev-vdW-DF2": 3.54, "RPBE": 3.82, "BEEF-vdW": 3.62, "r²SCAN+rVV10": 3.9}, {"member": "Mg", "note": "The clean slab may be a magnet, as its test with spin gave no usable energy."}, {"member": "Si", "note": "The clean slab may be a magnet, as its test with spin gave no usable energy.", "rev-vdW-DF2": 0.4}, {"member": "P", "note": "The clean slab may be a magnet, as its test with spin gave no usable energy. The state at 0.0 Å isn't the lowest that was found. A structure with the guest over 2.4 Å from the site lies 0.52 eV lower, in rev-vdW-DF2 on the structures' mesh, and such structures weren't sought for themselves. The state at 5.7 Å may be a magnet, as its test with spin gave no usable energy."}, {"member": "S", "note": "The clean slab may be a magnet, as its test with spin gave no usable energy. The state at 0.0 Å isn't the lowest that was found. A structure with the guest over 2.4 Å from the site lies 1.53 eV lower, in rev-vdW-DF2 on the structures' mesh, and such structures weren't sought for themselves. The state at 2.9 Å may be a magnet, as its test with spin gave no usable energy.", "rev-vdW-DF2": 2.35, "RPBE": 2.96, "BEEF-vdW": 2.68, "r²SCAN+rVV10": 2.91}, {"member": "Cl", "note": "The clean slab may be a magnet, as its test with spin gave no usable energy. The state at 2.9 Å may be a magnet, as its test with spin gave no usable energy.", "rev-vdW-DF2": 4.36, "RPBE": 4.97, "BEEF-vdW": 4.7, "r²SCAN+rVV10": 5.09}, {"member": "Sc", "note": "The clean slab may be a magnet, as its test with spin gave no usable energy.", "RPBE": 0.6}, {"member": "Ti", "note": "The clean slab may be a magnet, as its test with spin gave no usable energy.", "rev-vdW-DF2": 0.5, "RPBE": 0.5, "r²SCAN+rVV10": 0.6}, {"member": "Ni", "note": "The clean slab may be a magnet, as its test with spin gave no usable energy.", "RPBE": 1.04, "r²SCAN+rVV10": 1.24}, {"member": "Cu", "note": "The clean slab may be a magnet, as its test with spin gave no usable energy.", "r²SCAN+rVV10": 1.2}, {"member": "Zn", "note": "The clean slab may be a magnet, as its test with spin gave no usable energy.", "BEEF-vdW": 0.8}, {"member": "Ga", "note": "The clean slab may be a magnet, as its test with spin gave no usable energy.", "rev-vdW-DF2": -0.9}, {"member": "Ge", "note": "The clean slab may be a magnet, as its test with spin gave no usable energy.", "RPBE": 1.12, "r²SCAN+rVV10": 1.13}, {"member": "As", "note": "The clean slab may be a magnet, as its test with spin gave no usable energy. The state at 0.0 Å isn't the lowest that was found. A structure with the guest over 2.4 Å from the site lies 0.51 eV lower, in rev-vdW-DF2 on the structures' mesh, and such structures weren't sought for themselves. The state at 5.7 Å may be a magnet, as its test with spin gave no usable energy."}, {"member": "Br", "note": "The clean slab may be a magnet, as its test with spin gave no usable energy. The state at 2.9 Å may be a magnet, as its test with spin gave no usable energy.", "rev-vdW-DF2": 4.29, "RPBE": 4.91, "BEEF-vdW": 4.66, "r²SCAN+rVV10": 5.1}, {"member": "Nb", "note": "The clean slab may be a magnet, as its test with spin gave no usable energy.", "rev-vdW-DF2": 1.65, "RPBE": 1.57, "BEEF-vdW": 1.69, "r²SCAN+rVV10": 1.82}, {"member": "Mo", "note": "The clean slab may be a magnet, as its test with spin gave no usable energy.", "rev-vdW-DF2": 2.39, "RPBE": 2.3, "BEEF-vdW": 2.41, "r²SCAN+rVV10": 2.59}, {"member": "Ru", "note": "The clean slab may be a magnet, as its test with spin gave no usable energy.", "rev-vdW-DF2": 2.08, "RPBE": 1.99, "BEEF-vdW": 2.04, "r²SCAN+rVV10": 2.29}, {"member": "Ag", "note": "The clean slab may be a magnet, as its test with spin gave no usable energy.", "rev-vdW-DF2": 1.69, "RPBE": 1.74, "BEEF-vdW": 1.86, "r²SCAN+rVV10": 1.99}, {"member": "In", "note": "The clean slab may be a magnet, as its test with spin gave no usable energy. The state at 0.0 Å may be a magnet, as its test with spin gave no usable energy.", "rev-vdW-DF2": -0.5, "RPBE": -0.05}, {"member": "Sn", "note": "The clean slab may be a magnet, as its test with spin gave no usable energy.", "rev-vdW-DF2": 1.69, "RPBE": 1.75, "BEEF-vdW": 1.77, "r²SCAN+rVV10": 1.8}, {"member": "Sb", "note": "The clean slab may be a magnet, as its test with spin gave no usable energy. The state at 0.0 Å may be a magnet, as its test with spin gave no usable energy. The state at 0.0 Å isn't the lowest that was found. A structure with the guest over 2.4 Å from the site lies 0.18 eV lower, in rev-vdW-DF2 on the structures' mesh, and such structures weren't sought for themselves."}, {"member": "I", "note": "The clean slab may be a magnet, as its test with spin gave no usable energy.", "rev-vdW-DF2": 4.5, "RPBE": 5.1, "BEEF-vdW": 4.81, "r²SCAN+rVV10": 5.28}, {"member": "Hf", "note": "The clean slab may be a magnet, as its test with spin gave no usable energy."}, {"member": "Ta", "note": "The clean slab may be a magnet, as its test with spin gave no usable energy.", "rev-vdW-DF2": 1.5, "RPBE": 1.42, "BEEF-vdW": 1.55, "r²SCAN+rVV10": 1.65}, {"member": "W", "note": "The clean slab may be a magnet, as its test with spin gave no usable energy.", "rev-vdW-DF2": 2.49, "RPBE": 2.41, "BEEF-vdW": 2.55, "r²SCAN+rVV10": 2.68}, {"member": "Ir", "note": "The clean slab may be a magnet, as its test with spin gave no usable energy.", "rev-vdW-DF2": 1.41, "BEEF-vdW": 1.42, "r²SCAN+rVV10": 1.56}, {"member": "Pt", "note": "The clean slab may be a magnet, as its test with spin gave no usable energy."}]}, {"quantity": "the energy at the outer site over that at the inner, in eV", "methods_and_checks": ["Plane-wave PAW DFT in VASP 6.6.1, with its usual datasets at 450 eV. rev-vdW-DF2 made the structures, from the proposals of the learned potential PET-MAD. RPBE, BEEF-vdW and r²SCAN+rVV10 are single points on those, with all lengths scaled to each one's own lattice. The face is an ideal one, in a small cell with no other defect, and energies are electronic unless they say otherwise. The outer site is that element's outermost, and the inner one the deepest that was calculated on the same sublattice, each with its depth under the face's outermost atoms. B, C, N, O, P, S, the halogens, Ga, As, In and Sb are counted from their hydrides less H2, H from H2, Mn from its free atom, and the rest from their solids. Our check against measurements, mostly quoted ones, had only lone atoms in pure metals, with no halogen and only two on a lattice site. It added the interstitials' zero-point energies. For the deepest H's energy against the enthalpy of solution in the bulk, in 14 cases (H), rev-vdW-DF2 was off by a mean 0.11 eV (24% of their mean size), and by 21% in the changes between them, which met our mark. The first figure is 42% in RPBE, 52% in BEEF-vdW and 23% in r²SCAN+rVV10. For the face's state against the deepest, beside the enthalpy of segregation, in 15 cases (C, S, Si and H), rev-vdW-DF2 was off by a mean 0.29 eV (23% of their mean size), and by 56% in the changes between them, which missed our mark. The first figure is 25% in RPBE, 25% in BEEF-vdW and 30% in r²SCAN+rVV10. Those on a lattice site were off by 0.70 eV (50%) and 0.75 eV (79%), against measurements that we had marked beforehand as weak."], "members": [{"member": "H", "note": "At 0.0 Å the guest lies 1.2 Å off the site, at the side of the vacancy, whose own cost these energies include. At 5.7 Å the guest lies 1.1 Å off the site, at the side of the vacancy, whose own cost these energies include. The clean slab may be a magnet, as its test with spin gave no usable energy. The state at 0.0 Å isn't the lowest that was found. A structure with the guest over 2.4 Å from the site lies 0.44 eV lower, in rev-vdW-DF2 on the structures' mesh, and such structures weren't sought for themselves.", "rev-vdW-DF2": -1.82, "RPBE": -1.79, "BEEF-vdW": -1.9, "r²SCAN+rVV10": -2.01}, {"member": "B", "note": "The clean slab may be a magnet, as its test with spin gave no usable energy.", "RPBE": -1.2, "BEEF-vdW": -1.17, "r²SCAN+rVV10": -1.27}, {"member": "C", "note": "At 0.0 Å the guest lies 2.4 Å off the site, beside or over the vacancy, rather than in it. At 5.7 Å the guest lies 0.9 Å off the site, beside or over the vacancy, rather than in it. The clean slab may be a magnet, as its test with spin gave no usable energy. The state at 2.9 Å isn't the lowest that was found. A structure with one of the film's atoms moved by over 1.5 Å lies 0.32 eV lower, in rev-vdW-DF2 on the structures' mesh, and such structures weren't sought for themselves. The state at 5.7 Å has one of the film's atoms 1.4 Å off its site, so its energy includes that rearrangement. The state at 5.7 Å isn't the lowest that was found. A structure with one of the film's atoms moved by over 1.5 Å lies 0.11 eV lower, in rev-vdW-DF2 on the structures' mesh, and such structures weren't sought for themselves.", "rev-vdW-DF2": -2.46, "RPBE": -2.59, "BEEF-vdW": -2.83, "r²SCAN+rVV10": -2.73}, {"member": "N", "note": "At 0.0 Å the guest lies 1.1 Å off the site, beside or over the vacancy, rather than in it. At 5.7 Å the guest lies 2.3 Å off the site, beside or over the vacancy, rather than in it. The clean slab may be a magnet, as its test with spin gave no usable energy. The state at 0.0 Å isn't the lowest that was found. A structure with the guest over 2.4 Å from the site lies 2.20 eV lower, in rev-vdW-DF2 on the structures' mesh, and such structures weren't sought for themselves. The state at 2.9 Å may be a magnet, as its test with spin gave no usable energy. The state at 2.9 Å has one of the film's atoms 1.4 Å off its site, so its energy includes that rearrangement. The state at 2.9 Å isn't the lowest that was found. A structure with one of the film's atoms moved by over 1.5 Å lies 0.85 eV lower, in rev-vdW-DF2 on the structures' mesh, and such structures weren't sought for themselves. The state at 5.7 Å may be a magnet, as its test with spin gave no usable energy.", "rev-vdW-DF2": -1.69, "RPBE": -1.65, "BEEF-vdW": -1.78, "r²SCAN+rVV10": -2.07}, {"member": "O", "note": "At 0.0 Å the guest lies 1.4 Å off the site, beside or over the vacancy, rather than in it. At 5.7 Å the guest lies 1.3 Å off the site, beside or over the vacancy, rather than in it. The clean slab may be a magnet, as its test with spin gave no usable energy. The state at 0.0 Å isn't the lowest that was found. A structure with the guest over 2.4 Å from the site lies 1.95 eV lower, in rev-vdW-DF2 on the structures' mesh, and such structures weren't sought for themselves. The state at 2.9 Å may be a magnet, as its test with spin gave no usable energy. The state at 2.9 Å isn't the lowest that was found. A structure with one of the film's atoms moved by over 1.5 Å lies 0.89 eV lower, in rev-vdW-DF2 on the structures' mesh, and such structures weren't sought for themselves.", "rev-vdW-DF2": -2.56, "RPBE": -2.61, "BEEF-vdW": -2.7, "r²SCAN+rVV10": -2.66}, {"member": "F", "note": "At 5.7 Å the guest lies 1.1 Å off the site, beside or over the vacancy, rather than in it. The clean slab may be a magnet, as its test with spin gave no usable energy. The state at 0.0 Å isn't the lowest that was found. A structure with the guest over 2.4 Å from the site lies 2.99 eV lower, in rev-vdW-DF2 on the structures' mesh, and such structures weren't sought for themselves.", "rev-vdW-DF2": -1.92, "RPBE": -1.87, "BEEF-vdW": -1.98, "r²SCAN+rVV10": -2.03}, {"member": "Mg", "note": "The clean slab may be a magnet, as its test with spin gave no usable energy.", "rev-vdW-DF2": -1.17, "RPBE": -1.17, "BEEF-vdW": -1.2}, {"member": "Si", "note": "The clean slab may be a magnet, as its test with spin gave no usable energy.", "rev-vdW-DF2": -0.07, "RPBE": -0.1, "BEEF-vdW": -0.1, "r²SCAN+rVV10": -0.01}, {"member": "P", "note": "The clean slab may be a magnet, as its test with spin gave no usable energy. The state at 0.0 Å isn't the lowest that was found. A structure with the guest over 2.4 Å from the site lies 0.52 eV lower, in rev-vdW-DF2 on the structures' mesh, and such structures weren't sought for themselves. The state at 5.7 Å may be a magnet, as its test with spin gave no usable energy.", "rev-vdW-DF2": -1.2, "RPBE": -1.28, "BEEF-vdW": -1.31, "r²SCAN+rVV10": -1.26}, {"member": "S", "note": "The clean slab may be a magnet, as its test with spin gave no usable energy. The state at 0.0 Å isn't the lowest that was found. A structure with the guest over 2.4 Å from the site lies 1.53 eV lower, in rev-vdW-DF2 on the structures' mesh, and such structures weren't sought for themselves. The state at 2.9 Å may be a magnet, as its test with spin gave no usable energy.", "rev-vdW-DF2": -2.3, "RPBE": -2.4, "BEEF-vdW": -2.45, "r²SCAN+rVV10": -2.62}, {"member": "Sc", "note": "The clean slab may be a magnet, as its test with spin gave no usable energy.", "rev-vdW-DF2": -1.25, "BEEF-vdW": -1.34, "r²SCAN+rVV10": -1.59}, {"member": "Ti", "note": "The clean slab may be a magnet, as its test with spin gave no usable energy.", "rev-vdW-DF2": -0.12, "RPBE": -0.2, "BEEF-vdW": -0.23, "r²SCAN+rVV10": -0.24}, {"member": "Ni", "note": "The clean slab may be a magnet, as its test with spin gave no usable energy.", "RPBE": -0.92, "BEEF-vdW": -0.94}, {"member": "Cu", "note": "The clean slab may be a magnet, as its test with spin gave no usable energy.", "rev-vdW-DF2": -0.83, "RPBE": -0.92, "BEEF-vdW": -0.95}, {"member": "Zn", "note": "The clean slab may be a magnet, as its test with spin gave no usable energy.", "RPBE": -0.75, "r²SCAN+rVV10": -0.72}, {"member": "Ga", "note": "The clean slab may be a magnet, as its test with spin gave no usable energy.", "rev-vdW-DF2": -0.45}, {"member": "Ge", "note": "The clean slab may be a magnet, as its test with spin gave no usable energy.", "rev-vdW-DF2": -0.99, "BEEF-vdW": -1.12}, {"member": "As", "note": "The clean slab may be a magnet, as its test with spin gave no usable energy. The state at 0.0 Å isn't the lowest that was found. A structure with the guest over 2.4 Å from the site lies 0.51 eV lower, in rev-vdW-DF2 on the structures' mesh, and such structures weren't sought for themselves. The state at 5.7 Å may be a magnet, as its test with spin gave no usable energy.", "rev-vdW-DF2": -1.78, "RPBE": -1.84, "BEEF-vdW": -1.89, "r²SCAN+rVV10": -1.88}, {"member": "Nb", "note": "The clean slab may be a magnet, as its test with spin gave no usable energy.", "rev-vdW-DF2": -0.34, "RPBE": -0.41, "BEEF-vdW": -0.49}, {"member": "Mo", "note": "The clean slab may be a magnet, as its test with spin gave no usable energy.", "rev-vdW-DF2": -0.32, "RPBE": -0.4, "BEEF-vdW": -0.48, "r²SCAN+rVV10": -0.41}, {"member": "Ru", "note": "The clean slab may be a magnet, as its test with spin gave no usable energy.", "rev-vdW-DF2": -1.19, "RPBE": -1.27, "BEEF-vdW": -1.31, "r²SCAN+rVV10": -1.27}, {"member": "Ag", "note": "The clean slab may be a magnet, as its test with spin gave no usable energy.", "rev-vdW-DF2": -1.58, "RPBE": -1.75, "BEEF-vdW": -1.82, "r²SCAN+rVV10": -1.8}, {"member": "In", "note": "The clean slab may be a magnet, as its test with spin gave no usable energy. The state at 0.0 Å may be a magnet, as its test with spin gave no usable energy.", "rev-vdW-DF2": -1.52, "RPBE": -1.62, "BEEF-vdW": -1.71, "r²SCAN+rVV10": -1.53}, {"member": "Sn", "note": "The clean slab may be a magnet, as its test with spin gave no usable energy.", "rev-vdW-DF2": -1.88, "RPBE": -1.95, "BEEF-vdW": -2.03, "r²SCAN+rVV10": -1.88}, {"member": "Sb", "note": "The clean slab may be a magnet, as its test with spin gave no usable energy. The state at 0.0 Å may be a magnet, as its test with spin gave no usable energy. The state at 0.0 Å isn't the lowest that was found. A structure with the guest over 2.4 Å from the site lies 0.18 eV lower, in rev-vdW-DF2 on the structures' mesh, and such structures weren't sought for themselves.", "rev-vdW-DF2": -2.35, "RPBE": -2.4, "BEEF-vdW": -2.44, "r²SCAN+rVV10": -2.43}, {"member": "Hf", "note": "The clean slab may be a magnet, as its test with spin gave no usable energy.", "rev-vdW-DF2": -0.61, "RPBE": -0.69, "BEEF-vdW": -0.7, "r²SCAN+rVV10": -0.83}, {"member": "Ta", "note": "The clean slab may be a magnet, as its test with spin gave no usable energy.", "rev-vdW-DF2": 0.14, "RPBE": 0.08, "BEEF-vdW": 0.04, "r²SCAN+rVV10": 0.0}, {"member": "W", "note": "The clean slab may be a magnet, as its test with spin gave no usable energy.", "rev-vdW-DF2": 0.22, "RPBE": 0.17, "BEEF-vdW": 0.1, "r²SCAN+rVV10": 0.2}, {"member": "Ir", "note": "The clean slab may be a magnet, as its test with spin gave no usable energy.", "rev-vdW-DF2": -1.34, "RPBE": -1.42, "BEEF-vdW": -1.45, "r²SCAN+rVV10": -1.44}, {"member": "Pt", "note": "The clean slab may be a magnet, as its test with spin gave no usable energy.", "rev-vdW-DF2": -1.47, "RPBE": -1.58, "BEEF-vdW": -1.62, "r²SCAN+rVV10": -1.64}]}]}